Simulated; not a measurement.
{"formula": "Li2Ba3UO6", "space_group": "C2/m", "property": "plasma frequency and Fermi velocity", "method": {"name": "r²SCAN+U (U = 1 eV on uranium)", "program": "The DFT code and BoltzTraP2 26.3.1", "known_error": "In our tests on 28 metals, its plasma frequencies missed the measured ones by 13% in the median and were mostly too high, most of all in the magnets Fe and FeSn, at 1.7 and 2.6 times the measured."}, "notes": ["In reality an actinide's 5f bands are much changed by spin–orbit coupling and by correlation, which are left out, so these figures are only a rough guide wherever those bands reach the Fermi level.", "These figures depend on the U, and this method can leave a real Mott insulator metallic.", "These are the figures of the magnetic order that is given, and can change much with that order.", "The remaining notes are on the crystal's structure and ground state.", "The ground state's moments on uranium are the spins alone, without the orbital moments that spin–orbit coupling brings. The real moments on uranium, and their order, may be quite different, or they may vanish.", "r²SCAN+U can choose the wrong magnetic order, or give one to a crystal that really has none."], "caution": "Some of these results are doubtful; see the notes after them.", "structure": {"cell": {"a": 10.452, "b": 6.013, "c": 7.126, "beta": 90.36}, "sites": [["Li", "4i", 0.3362, 0, 0.2287], ["Ba", "2a", 0, 0, 0], ["Ba", "4i", 0.3358, 0, 0.6433], ["U", "2c", 0, 0, 0.5], ["O", "4i", 0.1744, 0, 0.3415], ["O", "8j", 0.0715, 0.2497, 0.6902]], "relaxed_in": "r²SCAN+U (U = 1 eV on uranium)", "starting_structure": "a calculated one from the Alexandria database"}, "values": {"plasma_frequency_eV": null, "rms_fermi_velocity_1e5_m_per_s": null, "resistivity_times_mean_free_path_1e-16_ohm_m2": null}, "ground_state": {"method": "r²SCAN+U", "program": "dft", "energy_above_hull_meV_per_atom": 56, "magnetic_order": "antiferromagnetic"}, "notes_on_the_results": {"notes": ["The sums over the Fermi surface are at 300 K, without spin–orbit coupling. The plasma frequency is Drude's, unscreened. All electrons are taken to have one mean free path λ, which isn't calculated. Correlations that make electrons heavier are left out. The figures below failed a check, so they are only a guide, and aren't given as values.", "The plasma frequency is 1.62 eV along b, 0.08 at 11° from the normal to the bc plane and 0.04 at 11° from c, with a root mean square of 0.94. The root-mean-square velocity is 3.16 × 10⁵ m/s. On their own k-mesh, these sums have 0.063 states per eV and atom at the Fermi level.", "The resistivity times λ is 65.3 × 10⁻¹⁶ Ω m² along b, 12000 at 7° from the normal to the bc plane and 53000 at 7° from c, with a harmonic mean of 195. A product of over 999 isn't given as a value, since it is only rough, and the k-mesh's noise can make it far too low.", "These figures aren't settled: between the two densest k-meshes that were used, the lowest, the middle and the highest plasma frequency differ by 0.02, 0.02 and 0.21 eV, and their root mean square by 13%.", "A plasma frequency under 0.2 eV may be mostly the k-mesh's noise.", "These figures fail our check of the slopes at some points, where the interpolated ones are about 14% too shallow.", "The remaining notes are on the crystal's structure and ground state.", "The crystal's relaxation began in space group P-3m1 with 12 atoms in the primitive cell, and didn't keep that symmetry.", "The crystal comes out as a metal with its U, which suits insulators: a U favours moments, and an order of charges or orbitals that would open a gap can be missed."]}, "run_times": {"this_property": ["r²SCAN+U single point with band energies, 51 runs (24 atoms, 192 k-points, spin-polarised): from 88 s (bands at 57 k-points) to 11 min (bands at 635 k-points) on 16 vCPUs, summing to 5.7 h.", "BoltzTraP2, band interpolation and Boltzmann transport, 5 runs (24 atoms, 4 bands): from 2 s (57 irreducible k-points) to 31 s (2,528 irreducible k-points) on 4 vCPUs (AMD EPYC), summing to 41 s.", "BoltzTraP2, band interpolation and Boltzmann transport, 2 runs (24 atoms, 4 bands): 2.1 min (7,454 irreducible k-points) and 13 min (15,260 irreducible k-points) on 32 vCPUs.", "Together these used 100 vCPU-hours."]}}